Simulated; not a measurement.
{"formula": "ScAl7N8", "space_group": "Cm", "property": "a dopant's or impurity's charge states, levels and formation energy", "of": {"defect": "W on Al's site", "site": ["Al", "2a", 0.5068, 0, 0.0055]}, "series": ["Guests on Al's site in ScAl7N8 (Cm)", "W on Al's site in different crystals"], "results": {"r²SCAN": {"method": {"name": "r²SCAN supercell at one k-point, searched from several starting structures in PBEsol, corrected for its size, and set against HSE06's band edges, with the energies of the states that are stable or nearly so from a larger supercell of 128 atoms", "program": "VASP 6.6.1 for the supercells and the alignment of the band edges, and our DFT code for the host's permittivities, gap in HSE06 and competing phases, with our own scripts for the search, the relaxations and the size correction", "known_error": "As it's run here, against 33 measured levels of 4d and 5d metals on a site (21 in Si or Ge), this method was 0.18 eV off on average, or 14% of the gap (35% at worst), and mostly too high, where guessing mid-gap is 26% off. Any that it didn't find in the gap (5) count as at its edge. That passed our mark. The tests of the method as it's run here weren't blind: the calculation, and our rules for which values count, were refined after results on those cases had been seen, though nothing was fitted to them. Formation energies were checked only for 8 interstitial 3d metals in Si, and were 0.43 eV (16%) from measured ones on average, and mostly too low.", "formation_energies": "They are VASP's, all lowered by 0.17 eV, which is our DFT code's difference from it on single points at a charge of +1, each with its own elements. That is because VASP's PAW files here are lighter. At a charge of +3 the shifted energy still lies about 0.15 eV above our DFT code's."}, "values": {"host_band_gap_in_HSE06_eV": 5.35, "stable_charges": [3, 2, 1, 0, -1, -2], "transition_levels": [{"charges": "+3/+2", "above_valence_band_eV": 1.78, "below_conduction_band_eV": 3.57}, {"charges": "+2/+1", "above_valence_band_eV": 2.58, "below_conduction_band_eV": 2.77}, {"charges": "+1/0", "above_valence_band_eV": 3.72, "below_conduction_band_eV": 1.63}, {"charges": "0/-1", "above_valence_band_eV": 4.5, "below_conduction_band_eV": 0.84}, {"charges": "-1/-2", "above_valence_band_eV": 4.86, "below_conduction_band_eV": 0.49}], "formation_energy_with_fermi_level_at_valence_band_top_eV": {"+3": -4.66, "+2": -2.88, "+1": -0.3, "0": 3.42, "-1": 7.92, "-2": 12.78, "-3": 18.45, "-4": 24.26}, "formation_energy_with_fermi_level_in_mid_gap_eV": 2.37, "growth_for_these_energies": {"favours_the_defect": "most", "chemical_potentials_from_elements_at_0_K_eV": {"W": 0.0, "Al": -2.23}, "in_equilibrium_with": ["the phases into which the crystal would decompose, in its place", "N₂ gas at 1000 K and 1 bar", "elemental W", "solid AlN from the Materials Project"]}, "unpaired_electrons": {"+3": 0, "+2": 1, "+1": 2, "0": null, "-1": 2, "-2": 3}}, "bader_charges": {"method": "Bader's partition of r²SCAN's density in our DFT code, on VASP's structures and spins, in units of e. They are usually much smaller than formal charges.", "by_the_cell's_charge": {"+3": {"guest": 2.56, "nearest_neighbours": [{"element": "N", "count": 4, "mean_charge": -1.92, "in_the_perfect_crystal": -2.42}]}, "+2": {"guest": 2.28, "nearest_neighbours": [{"element": "N", "count": 4, "mean_charge": -2.03, "in_the_perfect_crystal": -2.42}]}, "+1": {"guest": 1.97, "nearest_neighbours": [{"element": "N", "count": 4, "mean_charge": -2.13, "in_the_perfect_crystal": -2.42}]}, "0": {"guest": 1.61, "nearest_neighbours": [{"element": "N", "count": 4, "mean_charge": -2.18, "in_the_perfect_crystal": -2.42}]}, "−1": {"guest": 1.13, "nearest_neighbours": [{"element": "N", "count": 4, "mean_charge": -2.21, "in_the_perfect_crystal": -2.42}]}, "−2": {"guest": 0.7, "nearest_neighbours": [{"element": "N", "count": 4, "mean_charge": -2.24, "in_the_perfect_crystal": -2.42}]}}}, "second_code": {"method": "Our DFT code repeated the stable states in r²SCAN as single points on VASP's structures and spins, with its own PAW files and its own energies of the elements. It then searched each for a lower electronic state, with the spin free and the atoms held. The structures, the band edges, any change in a larger supercell and any hydrogen-like estimate are taken from the first calculation, so those aren't checked.", "levels_above_valence_band": {"(+3/+2)": {"VASP_eV": 1.78, "dft_eV": 1.87, "difference_as_percent_of_the_gap": 1.7}, "(+2/+1)": {"VASP_eV": 2.58, "dft_eV": 2.63, "difference_as_percent_of_the_gap": 1.0}, "(+1/0)": {"VASP_eV": 3.72, "dft_eV": 3.75, "difference_as_percent_of_the_gap": 0.7}, "(0/−1)": {"VASP_eV": 4.5, "dft_eV": 4.51, "difference_as_percent_of_the_gap": 0.2}, "(−1/−2)": {"VASP_eV": 4.86, "dft_eV": 4.89, "difference_as_percent_of_the_gap": 0.6}}, "formation_energy_from_the_elements_in_mid_gap": {"VASP_eV": 4.77, "dft_eV": 4.6, "difference_as_percent": -3.5}, "search_by_charge": {"+3": "It found no state more than 0.05 eV lower.", "+2": "It found no state more than 0.05 eV lower.", "+1": "It found no state more than 0.05 eV lower.", "0": "It found no state more than 0.05 eV lower.", "−1": "It found no state more than 0.05 eV lower.", "−2": "It found no state more than 0.05 eV lower."}}, "g0w0": {"method": "Our DFT code ran G₀W₀ from r²SCAN, without spin–orbit coupling, on the host's own cell, with a k-mesh of 3×3×3, and on the defect's closed shells, with the supercell's 64 sites and one k-point. A closed shell's quasiparticle gives the level with the atoms held, and our own code corrects that for the cell's size, taking its charge as a point. VASP's energy of the relaxation that follows is added where an electron leaves, and subtracted where one arrives. A level that takes several electrons at once is the mean of its steps. These levels weren't converged in the cell's size or checked against measurements, and a d or f level can depend strongly on the functional from which G₀W₀ starts.", "host's_gap_eV": 5.98, "levels": {"(+3/+2)": {"r²SCAN's_level_as_percent_of_HSE06's_gap": 33, "G₀W₀'s_level_above_its_valence_band_eV": 1.89, "as_percent_of_its_gap": 32, "steps": [{"from_charge": 3, "to_charge": 2, "G₀W₀'s_level_with_the_atoms_held_eV": 2.56, "r²SCAN's_relaxation_energy_eV": 0.71, "change_in_a_larger_supercell_eV": 0.04}]}}}}, "HSE06": {"method": {"name": "HSE06 supercell at one k-point, with the atoms relaxed from where r²SCAN left them after a search in PBEsol, and also from where the other hybrid did, and corrected for its size, with r²SCAN's changes of energy in a larger supercell of 128 atoms", "program": "Our DFT code, after the semilocal runs in VASP 6.6.1, with our own scripts for the search, the relaxations and the size correction", "known_error": "As it's run here, against 33 measured levels of 4d and 5d metals on a site (21 in Si or Ge), this method was 0.12 eV off on average, or 10% of the gap (32% at worst), and mostly too high, where guessing mid-gap is 26% off. Any that it didn't find in the gap (6) count as at its edge. That passed our mark. The tests of the method as it's run here weren't blind: the calculation, and our rules for which values count, were refined after results on those cases had been seen, though nothing was fitted to them."}, "values": {"host_band_gap_eV": 5.35, "stable_charges": [3, 2, 1, 0, -1, -2], "transition_levels": [{"charges": "+3/+2", "above_valence_band_eV": 1.72, "below_conduction_band_eV": 3.63}, {"charges": "+2/+1", "above_valence_band_eV": 2.48, "below_conduction_band_eV": 2.87}, {"charges": "+1/0", "above_valence_band_eV": 3.7, "below_conduction_band_eV": 1.64}, {"charges": "0/-1", "above_valence_band_eV": 4.51, "below_conduction_band_eV": 0.84}, {"charges": "-1/-2", "above_valence_band_eV": 4.86, "below_conduction_band_eV": 0.49}], "capture_of_a_carrier": {"charge_before": 2, "captures": "electron", "zero_phonon_line_eV": 2.87, "relaxation_energy_eV": 0.75, "mean_phonon_energy_meV": 88, "huang_rhys_factor": 8.5, "classical_barrier_to_nonradiative_capture_eV": 1.51, "emission_peak_if_radiative_eV": 2.12, "emission_width_at_300_K_eV": 0.62}}}, "DD-RSH-CAM": {"method": {"name": "DD-RSH-CAM supercell at one k-point, with the atoms relaxed from where r²SCAN left them after a search in PBEsol, and also from where the other hybrid did, and corrected for its size, with r²SCAN's changes of energy in a larger supercell of 128 atoms", "program": "Our DFT code, after the semilocal runs in VASP 6.6.1, with our own scripts for the search, the relaxations and the size correction", "known_error": "As it's run here, against 31 measured levels of 4d and 5d metals on a site (21 in Si or Ge), this method was 0.17 eV off on average, or 13% of the gap (32% at worst), and mostly too high, where guessing mid-gap is 25% off. Any that it didn't find in the gap (6) count as at its edge. That passed our mark. It gave no value for 2 more. The tests of the method as it's run here weren't blind: the calculation, and our rules for which values count, were refined after results on those cases had been seen, though nothing was fitted to them."}, "values": {"host_band_gap_eV": 6.0, "stable_charges": [3, 2, 1, 0, -1, -2], "transition_levels": [{"charges": "+3/+2", "above_valence_band_eV": 2.13, "below_conduction_band_eV": 3.87}, {"charges": "+2/+1", "above_valence_band_eV": 2.87, "below_conduction_band_eV": 3.14}, {"charges": "+1/0", "above_valence_band_eV": 4.22, "below_conduction_band_eV": 1.79}, {"charges": "0/-1", "above_valence_band_eV": 5.07, "below_conduction_band_eV": 0.93}, {"charges": "-1/-2", "above_valence_band_eV": 5.45, "below_conduction_band_eV": 0.55}], "capture_of_a_carrier": {"charge_before": 2, "captures": "electron", "zero_phonon_line_eV": 3.14, "relaxation_energy_eV": 0.79, "mean_phonon_energy_meV": 91, "huang_rhys_factor": 8.6, "classical_barrier_to_nonradiative_capture_eV": 1.76, "emission_peak_if_radiative_eV": 2.35, "emission_width_at_300_K_eV": 0.65}}}}, "formation_energy_from_the_elements_in_mid_gap": {"about": "The guest comes from its element at 0 K, and any atom that it replaces returns to its own, so no compound limits their chemical potentials. The Fermi level is in the middle of HSE06's gap, and each method has its own lowest charge there. The elements have r²SCAN's structures and magnetic orders in each method, but for weak moments and moves worth under 0.05 eV, and any change that r²SCAN found in a larger supercell is added in each. Unless it's noted otherwise, the r²SCAN and rev-vdW-DF2 values are VASP's, shifted by our DFT code's difference from it on single points in r²SCAN. The HSE06 value comes from the same code and supercells as its levels, with no dispersion forces. The rev-vdW-DF2 value comes from single points in VASP on r²SCAN's structures and spins, at each charge within 0.5 eV of the lowest in r²SCAN. HSE06's and rev-vdW-DF2's formation energies haven't been checked against measurements. HSE06's value rests on elemental W, and a hybrid is poorly suited to a metal with partly filled d bands.", "r²SCAN": {"program": "VASP, shifted towards our DFT code", "charge": 1, "energy_eV": 4.6}, "HSE06": {"program": "our DFT code", "charge": 1, "energy_eV": 4.57, "by_charge_with_fermi_level_at_valence_band_top_eV": {"+3": -2.29, "+2": -0.58, "+1": 1.9, "0": 5.6, "−1": 10.11, "−2": 14.96}}, "rev-vdW-DF2": {"program": "VASP, shifted towards our DFT code", "charge": 1, "energy_eV": 4.78}, "agreement": {"on_the_sign": "they agree", "spread_eV": 0.21, "spread_as_percent_of_the_mean_size": 5}}, "explaining_quantities": {"about": "These are for the first supercell, and the charges that came out stable, except those whose energy is only an estimate. Each functional relaxes from the last one's structure, and stops once it's predicted to gain under 8 meV more (16 in r²SCAN, after its first step), so distances may be a few hundredths of an Å off its own minimum, or still the last one's. One k-point can split bonds that should be equal, by as much as 6% for a soft centre in a narrow gap, and so a splitting of that size doesn't show a real distortion. A guest's move off its site may be false too. Orbitals are Kohn–Sham ones at the supercell's one k-point, which misses the band edges, and count from that functional's own valence-band top with no correction for the cell's charge, so they aren't transition levels. The nearest atoms needn't all be bonded.", "host_band_edges_on_r²SCAN's_structure_with_the_mean_potentials_aligned": {"r²SCAN": {"valence_band_top_eV": 0.0, "conduction_band_bottom_eV": 4.67}, "HSE06": {"valence_band_top_eV": -0.62, "conduction_band_bottom_eV": 4.72}}, "host_static_permittivity_in_r²SCAN_principal_values": [8.4, 8.5, 10.1], "r²SCAN": {"moments_and_shares": "within VASP's atomic spheres", "nearest_atoms_of_the_replaced_atom_Å": {"N": [1.87, 1.87, 1.93, 1.95]}, "by_charge": {"+3": {"no_atom_moved_in_this_functional": true, "nearest_atoms_Å": {"N": [1.86, 1.86, 1.9, 1.92]}, "guest_off_its_site_Å": 0.07, "largest_move_of_a_host_atom_Å": 0.12, "the_cell's_moment_μB": 0, "highest_filled_orbital": {"eV": -0.22, "percent_on_the_guest": 0}, "lowest_empty_orbital": {"eV": 2.37, "percent_on_the_guest": 73}}, "+2": {"nearest_atoms_Å": {"N": [1.92, 1.92, 1.94, 2.03]}, "guest_off_its_site_Å": 0.18, "largest_move_of_a_host_atom_Å": 0.19, "the_cell's_moment_μB": 1, "moment_on_the_guest_μB": 0.79, "highest_filled_orbital": {"eV": 1.93, "percent_on_the_guest": 73}, "lowest_empty_orbital": {"eV": 2.74, "percent_on_the_guest": 70}}, "+1": {"nearest_atoms_Å": {"N": [1.96, 1.97, 2.03, 2.19]}, "guest_off_its_site_Å": 0.29, "largest_move_of_a_host_atom_Å": 0.23, "the_cell's_moment_μB": 2, "moment_on_the_guest_μB": 1.56, "highest_filled_orbital": {"eV": 2.34, "percent_on_the_guest": 73}, "lowest_empty_orbital": {"percent_on_the_guest": 50}}, "0": {"is_settled": false, "nearest_atoms_Å": {"N": [2.01, 2.06, 2.07, 2.17]}, "guest_off_its_site_Å": 0.27, "largest_move_of_a_host_atom_Å": 0.28, "the_cell's_moment_μB": 3, "moment_on_the_guest_μB": 1.94, "highest_filled_orbital": {"eV": 2.8, "percent_on_the_guest": 57}, "lowest_empty_orbital": {"eV": 3.73, "percent_on_the_guest": 60}}, "-1": {"nearest_atoms_Å": {"N": [1.94, 2.16, 2.19, 2.19]}, "guest_off_its_site_Å": 0.36, "largest_move_of_a_host_atom_Å": 0.35, "the_cell's_moment_μB": 2, "moment_on_the_guest_μB": 1.37, "highest_filled_orbital": {"eV": 2.87, "percent_on_the_guest": 62}, "lowest_empty_orbital": {"percent_on_the_guest": 57}}, "-2": {"nearest_atoms_Å": {"N": [2.05, 2.13, 2.21, 2.21]}, "guest_off_its_site_Å": 0.33, "largest_move_of_a_host_atom_Å": 0.38, "the_cell's_moment_μB": 3, "moment_on_the_guest_μB": 1.63, "highest_filled_orbital": {"eV": 3.21, "percent_on_the_guest": 55}, "lowest_empty_orbital": {"eV": 4.32, "percent_on_the_guest": 72}}}}, "HSE06": {"moments_and_shares": "Hirshfeld's and Voronoi's, in our DFT code", "nearest_atoms_of_the_replaced_atom_Å": {"N": [1.88, 1.88, 1.93, 1.96]}, "by_charge": {"+3": {"nearest_atoms_Å": {"N": [1.85, 1.85, 1.88, 1.9]}, "guest_off_its_site_Å": 0.06, "largest_move_of_a_host_atom_Å": 0.13, "the_cell's_moment_μB": 0, "highest_filled_orbital": {"eV": -0.26, "percent_on_the_guest": 0}, "lowest_empty_orbital": {"eV": 3.47, "percent_on_the_guest": 51}}, "+2": {"nearest_atoms_Å": {"N": [1.91, 1.91, 1.93, 2.01]}, "guest_off_its_site_Å": 0.17, "largest_move_of_a_host_atom_Å": 0.18, "the_cell's_moment_μB": 1, "moment_on_the_guest_μB": 0.7, "highest_filled_orbital": {"eV": 1.97, "percent_on_the_guest": 53}, "lowest_empty_orbital": {"eV": 3.84, "percent_on_the_guest": 50}}, "+1": {"nearest_atoms_Å": {"N": [1.94, 1.95, 2.01, 2.18]}, "guest_off_its_site_Å": 0.3, "largest_move_of_a_host_atom_Å": 0.23, "the_cell's_moment_μB": 2, "moment_on_the_guest_μB": 1.42, "highest_filled_orbital": {"eV": 2.4, "percent_on_the_guest": 55}, "lowest_empty_orbital": {"eV": 4.57, "percent_on_the_guest": 31}}, "0": {"nearest_atoms_Å": {"N": [2.0, 2.05, 2.05, 2.16]}, "guest_off_its_site_Å": 0.27, "largest_move_of_a_host_atom_Å": 0.25, "the_cell's_moment_μB": 3, "moment_on_the_guest_μB": 1.84, "highest_filled_orbital": {"eV": 3.04, "percent_on_the_guest": 36}, "lowest_empty_orbital": {"eV": 4.69, "percent_on_the_guest": 38}}, "-1": {"nearest_atoms_Å": {"N": [1.93, 2.16, 2.17, 2.18]}, "guest_off_its_site_Å": 0.34, "largest_move_of_a_host_atom_Å": 0.31, "the_cell's_moment_μB": 2, "moment_on_the_guest_μB": 1.31, "highest_filled_orbital": {"eV": 3.22, "percent_on_the_guest": 41}, "lowest_empty_orbital": {"eV": 4.81, "percent_on_the_guest": 36}}, "-2": {"nearest_atoms_Å": {"N": [2.04, 2.13, 2.2, 2.2]}, "guest_off_its_site_Å": 0.32, "largest_move_of_a_host_atom_Å": 0.36, "the_cell's_moment_μB": 3, "moment_on_the_guest_μB": 1.63, "highest_filled_orbital": {"eV": 3.52, "percent_on_the_guest": 37}, "lowest_empty_orbital": {"eV": 5.33, "percent_on_the_guest": 43}}}}, "DD-RSH-CAM": {"moments_and_shares": "Hirshfeld's and Voronoi's, in our DFT code", "nearest_atoms_of_the_replaced_atom_Å": {"N": [1.87, 1.87, 1.94, 1.96]}, "by_charge": {"+3": {"nearest_atoms_Å": {"N": [1.84, 1.85, 1.87, 1.9]}, "guest_off_its_site_Å": 0.05, "largest_move_of_a_host_atom_Å": 0.13, "the_cell's_moment_μB": 0, "highest_filled_orbital": {"eV": -0.28, "percent_on_the_guest": 0}, "lowest_empty_orbital": {"eV": 4.4, "percent_on_the_guest": 51}}, "+2": {"nearest_atoms_Å": {"N": [1.9, 1.9, 1.92, 2.01]}, "guest_off_its_site_Å": 0.17, "largest_move_of_a_host_atom_Å": 0.17, "the_cell's_moment_μB": 1, "moment_on_the_guest_μB": 0.72, "highest_filled_orbital": {"eV": 1.85, "percent_on_the_guest": 52}, "lowest_empty_orbital": {"eV": 4.73, "percent_on_the_guest": 50}}, "+1": {"nearest_atoms_Å": {"N": [1.94, 1.95, 2.01, 2.19]}, "guest_off_its_site_Å": 0.29, "largest_move_of_a_host_atom_Å": 0.22, "the_cell's_moment_μB": 2, "moment_on_the_guest_μB": 1.46, "highest_filled_orbital": {"eV": 2.27, "percent_on_the_guest": 55}, "lowest_empty_orbital": {"eV": 5.47, "percent_on_the_guest": 32}}, "0": {"nearest_atoms_Å": {"N": [2.0, 2.05, 2.06, 2.17]}, "guest_off_its_site_Å": 0.26, "largest_move_of_a_host_atom_Å": 0.25, "the_cell's_moment_μB": 3, "moment_on_the_guest_μB": 1.92, "highest_filled_orbital": {"eV": 3.16, "percent_on_the_guest": 36}, "lowest_empty_orbital": {"eV": 5.58, "percent_on_the_guest": 38}}, "-1": {"nearest_atoms_Å": {"N": [1.98, 2.15, 2.15, 2.18]}, "guest_off_its_site_Å": 0.28, "largest_move_of_a_host_atom_Å": 0.31, "the_cell's_moment_μB": 2, "moment_on_the_guest_μB": 1.4, "highest_filled_orbital": {"eV": 3.3, "percent_on_the_guest": 41}, "lowest_empty_orbital": {"eV": 5.84, "percent_on_the_guest": 36}}, "-2": {"nearest_atoms_Å": {"N": [2.04, 2.13, 2.22, 2.22]}, "guest_off_its_site_Å": 0.33, "largest_move_of_a_host_atom_Å": 0.37, "the_cell's_moment_μB": 3, "moment_on_the_guest_μB": 1.71, "highest_filled_orbital": {"eV": 3.69, "percent_on_the_guest": 38}, "lowest_empty_orbital": {"eV": 6.29, "percent_on_the_guest": 42}}}}}, "structure": {"host": {"relaxed_in": "r²SCAN", "relaxed_by": "our DFT code", "cell": {"a": 10.037, "b": 6.322, "c": 7.426, "beta": 132.42}, "sites": [["Sc", "2a", 0, 0, 0], ["Al", "2a", 0.0914, 0, 0.6677], ["Al", "2a", 0.5068, 0, 0.0055], ["Al", "2a", 0.5827, 0, 0.6645], ["Al", "4b", 0.2545, 0.253, 0.5017], ["Al", "4b", 0.3413, 0.2476, 0.1728], ["N", "2a", 0.2063, 0, 1.0004], ["N", "2a", 0.2828, 0, 0.6684], ["N", "2a", 0.7005, 0, 0.0034], ["N", "2a", 0.7621, 0, 0.6476], ["N", "4b", 0.0329, 0.2643, 0.1804], ["N", "4b", 0.4455, 0.2523, 0.5034]], "starting_structure": "an ordered model of a disordered alloy, made by putting other elements into a structure from the Materials Project or the Crystallography Open Database and relaxing it with the learned potential PET-OMat"}, "defect_in_r²SCAN": {"supercell_vectors_Å": [[-5.012, 6.322, 5.48], [5.012, 6.322, -5.48], [-5.026, 6.322, -5.484]], "the_16_nearest_atoms_from_the_guest_by_charge_Å": {"+3": [["N", -0.54, -1.47, 1.0], ["N", -0.54, 1.47, 1.0], ["N", 1.9, 0.0, 0.01], ["N", -0.5, 0.0, -1.85], ["N", -2.8, 0.0, -0.01], ["Al", -2.48, 0.0, -1.88], ["Al", -2.51, -1.6, 0.96], ["Al", -2.51, 1.6, 0.96], ["Al", 2.56, 0.0, -1.93], ["Sc", 0.03, -3.21, -0.01], ["Sc", 0.03, 3.22, -0.01], ["Al", 0.1, -1.57, 2.83], ["Al", 0.1, 1.58, 2.83], ["Al", 2.62, -1.66, 0.98], ["Al", 2.62, 1.67, 0.98], ["Al", 0.08, -1.68, -2.79]], "+2": [["N", -0.47, -1.52, 1.08], ["N", -0.47, 1.52, 1.08], ["N", -0.39, 0.0, -1.91], ["N", 2.03, 0.0, 0.03], ["N", -2.63, 0.0, 0.01], ["Al", -2.34, 0.0, -1.88], ["Al", -2.37, -1.62, 1.0], ["Al", -2.37, 1.62, 1.0], ["Sc", 0.14, -3.21, 0.03], ["Sc", 0.14, 3.21, 0.03], ["Al", 2.65, 0.0, -1.85], ["Al", 0.2, 1.67, -2.77], ["Al", 0.2, -1.67, -2.77], ["Al", 0.21, -1.58, 2.85], ["Al", 0.21, 1.57, 2.85], ["Al", 2.7, -1.61, 0.97]], "+1": [["N", -0.35, -1.6, 1.07], ["N", -0.36, 1.61, 1.07], ["N", -0.28, 0.01, -2.01], ["N", 2.19, 0.01, 0.0], ["N", -2.47, 0.01, -0.01], ["Al", -2.19, 0.01, -1.93], ["Al", -2.24, -1.63, 0.98], ["Al", -2.24, 1.65, 0.98], ["Sc", 0.28, -3.21, -0.02], ["Sc", 0.28, 3.22, -0.01], ["Al", 0.33, -1.58, 2.81], ["Al", 0.33, 1.59, 2.81], ["Al", 0.32, -1.63, -2.8], ["Al", 0.32, 1.65, -2.8], ["Al", 2.75, 0.01, -1.84], ["Al", 2.81, -1.57, 0.93]], "0, not settled": [["N", -0.48, 1.5, 1.25], ["N", -0.39, -1.67, 1.14], ["N", -0.38, -0.15, -2.03], ["N", 2.17, -0.13, 0.07], ["N", -2.56, -0.1, 0.05], ["Al", -2.27, -0.12, -1.86], ["Al", -2.32, 1.52, 1.07], ["Sc", 0.2, 2.98, 0.02], ["Al", -2.26, -1.72, 1.05], ["Al", 0.24, 1.52, -2.68], ["Al", 2.69, -0.12, -1.77], ["Al", 2.74, 1.46, 1.0], ["Al", 0.24, -1.77, -2.73], ["Al", 0.25, 1.47, 2.92], ["Sc", 0.2, -3.29, 0.07], ["Al", 0.25, -1.68, 2.88]], "-1": [["N", -0.71, 0.0, -1.81], ["N", 2.13, 0.0, 0.37], ["N", -0.7, -1.45, 1.48], ["N", -0.7, 1.46, 1.48], ["Al", 2.46, 0.0, -1.52], ["Al", 0.01, -1.67, -2.43], ["Al", 0.0, 1.68, -2.44], ["N", -2.98, 0.0, 0.29], ["Sc", -0.04, -2.98, 0.32], ["Sc", -0.04, 2.99, 0.32], ["Al", -2.6, 0.0, -1.57], ["Al", -2.53, -1.55, 1.32], ["Al", -2.53, 1.55, 1.32], ["Al", 2.54, -1.6, 1.3], ["Al", 2.54, 1.6, 1.3], ["N", 1.92, 1.61, -2.43]], "-2": [["N", -0.95, 0.0, -1.82], ["N", 2.11, 0.0, 0.26], ["N", -0.97, -1.46, 1.34], ["N", -0.97, 1.47, 1.34], ["Al", 2.26, 0.0, -1.67], ["Al", -0.21, -1.61, -2.46], ["Al", -0.21, 1.61, -2.46], ["Sc", -0.22, -2.96, 0.19], ["Sc", -0.22, 2.96, 0.19], ["Al", 2.35, -1.63, 1.17], ["Al", 2.35, 1.64, 1.17], ["Al", -2.81, 0.0, -1.63], ["N", -3.33, 0.0, 0.2], ["Al", -0.25, -1.55, 3.01], ["Al", -0.25, 1.55, 3.01], ["Al", -2.8, 1.54, 1.18]]}}}, "notes": {"on all the methods": ["Charges from +3 to −5 were calculated, in a supercell of 64 atoms whose images lie 9.8 Å apart. There, at one mean-value k-point, away from Γ, VASP relaxed 237 defect structures with PBEsol, and then, with r²SCAN, the best at each charge that the defect held. A relaxation stops, often at its first step in the second functional, once it is predicted to gain under 4 meV more in the first or 8 meV in the second (16 after its first step), and that gain is counted. One that runs out of steps may have up to 50 meV left. The size correction (after Kumagai and Oba) uses a static permittivity of 8.4 to 10.1 by axis. Of the structures in PBEsol, 52 began from random distortions on the reported site, at charges of +3, +2, +1, 0, −1, −2 and −3. Where PBEsol left other forms near the best there, the lowest few were relaxed in r²SCAN too. Last, ten in PBEsol began from the best structure of a nearby charge. That stage found no clearly lower state that is counted. Since the first supercell's size can decide between close structures, two more of them, at a charge of −2, were relaxed in r²SCAN in a larger one too. No clearly lower state came of that. Each of three sites of Al had its own search through the charges. The numbers here are for the site Al2, on which the defect costs least in r²SCAN, to within 0.05 eV, at a charge of 0. Of the five sites that Al has, only three were calculated.", "The levels on the other sites are only for information, and are from r²SCAN's energies in the first supercell, counted from HSE06's valence-band top.", "Only the nearest neighbours are listed, so longer bonds may be left out.", "An element's sites are numbered in the order in which the structure lists them.", "Every value leaves out spin–orbit coupling, which in r²SCAN hardly changes the host's gap. It is strong in the 5d shell of W, so any level or spin that involves that shell is less sure.", "The host was relaxed with its symmetry kept. On a coarser k-mesh that both codes took, VASP's gap with the supercell's PAW files differs from our DFT code's in HSE06 by −0.011 eV (−0.2%), and in DD-RSH-CAM by −0.051 eV (−0.8%). The conduction-band bottom is set by our DFT code's gap, so depths below it from VASP's cells would change by as much against VASP's own.", "DD-RSH-CAM's share of exact exchange comes from the electronic permittivity in r²SCAN, and wasn't made self-consistent. Fitted to the screening in the random-phase approximation on r²SCAN's bands, its inverse range is 1.42 Å⁻¹.", "The search can still miss a lower structure. In 91 settled defects of a random sample, twelve further random starting structures at each charge that they held lowered the least energy at some Fermi level by over 0.1 eV in 11, in r²SCAN's first supercell. The median of those falls was 0.4 eV (17% of the gap), and the largest 1.9 eV. Counting unstable charges too, 27 of 424 states fell by over 0.1 eV. This record's values include no such further random structures.", "To scale any error here, 0.1 eV is 1.9% of this crystal's gap in HSE06. The tests and other runs of ours that the methods' notes cite mostly used earlier builds of the programs."], "on r²SCAN": ["Aligned by the mean electrostatic potential, HSE06's valence-band top lies 0.62 eV below r²SCAN's, and its conduction-band bottom 0.05 eV above r²SCAN's, whose gap is 4.67 eV with the supercell's settings. Unless it is said below, a deep level stays put while those edges move, so its depth changes by that edge's shift.", "With r²SCAN, VASP also relaxed the states that are stable or nearly so in a larger supercell, of 128 atoms whose images lie 11.9 Å apart, and corrected them likewise. That changed their energies by −0.11 eV at +3, −0.07 eV at +2, −0.10 eV at +1, −0.08 eV at 0, +0.12 eV at −1, +0.30 eV at −2 and +0.46 eV at −3. The results include those changes, while the structures and the relaxation that follows a capture are the first cell's. Any other charge takes the change of the nearest one that was repeated. Counting from the valence-band top, the first cell alone gave (+3/+2) at 1.74 eV; (+2/+1) at 2.61 eV; (+1/0) at 3.70 eV; (0/−1) at 4.30 eV; (−1/−2) at 4.68 eV. A still larger cell might move (0/−1) and (−1/−2) by up to as much again, either way.", "At a charge of +2, with one unpaired electron and 86% of the atoms' spin on one W, it has 4 N at 1.92 to 2.03 Å, where Al had 4 N at 1.87 to 1.95 Å. At a charge of +1, with two unpaired electrons and 88% of the atoms' spin on one W, it has 4 N at 1.96 to 2.19 Å, where Al had 4 N at 1.87 to 1.95 Å, and lies 0.3 Å off the site. At a charge of 0, with three unpaired electrons and 80% of the atoms' spin on one W, it has 4 N at 2.01 to 2.17 Å, where Al had 4 N at 1.87 to 1.95 Å, and lies 0.3 Å off the site. At a charge of −1, with two unpaired electrons and 85% of the atoms' spin on one W, it has 4 N at 1.94 to 2.19 Å, where Al had 4 N at 1.87 to 1.95 Å, and lies 0.4 Å off the site.", "These energies put the crystal 84 meV per atom above its competing phases of other formulas, so it is taken as level with them, which narrows the chemical potentials' range or fixes them.", "Of that relaxation, 0.24 eV is the correction for the cell's size, mostly for the ions' polarisation beyond it. The motion and its forces are only those within the cell. By the forces that set off that motion, the phonons' mean energy is 90 meV, and so the Huang–Rhys factor is 6.8. That makes the band 0.56 eV wide at half its height in the cold, and 0.57 eV at 300 K. The two states' parabolas cross 1.9 eV up, which is the classical barrier to capture without light. Any error in HSE06's gap passes into these energies. Stiff modes rule the phonons' mean energy, so the Huang–Rhys factor is a lower bound. This isn't the light of a transition within W's own d or f shells, which wasn't calculated. In our tests of an earlier version of this method in GaN, emission peaks were 0.15 to 0.9 eV too low, or 4 to 26% of its gap.", "Where W has a partly filled d or f shell, its levels are less sure, since r²SCAN misplaces such a shell. The spin isn't settled, since in the first supercell, with one unpaired electron the charge of 0 lies only about 0.05 eV higher than with three.", "With the Fermi level at the valence-band top, the formation energy is 30.71 eV at a charge of −5. By these runs that charge is never stable, and in a larger cell the defect may not keep it.", "N₂ is taken as no richer than at 1000 K and 1 bar, and all else is at 0 K. With the Fermi level less than 1.55 eV above the valence-band top its energy is below zero, so it would form until it had pushed the Fermi level back. No growth is in equilibrium with so unstable a crystal. ", "The size correction reaches 3.2 eV in the first supercell, so the energy at a charge of +3, −3 and −4 is less sure. Its structure at a charge of −2 isn't described here, and may differ by bonds that are broken or made. HSE06 often makes so wide a gap too narrow, by a few tenths of an eV or, in the widest, by over 2 eV, so levels may lie further from one edge or both than is given, and one just inside the true gap may be missed. The edges' error also passes into the formation energies of charged states, and of those with a shallow or localised carrier.", "The chemical potentials rest on energies at 0 K in r²SCAN, by our DFT code, of the elements, the host and any competing phases, each relaxed within its symmetry and searched for lower magnetic states in small cells. Those phases were picked from lists of known and predicted crystals by earlier calculations and learned potentials' estimates, so one may have been missed. Unmeasured cells that seem to be only the host with a little of the guest weren't counted."], "on HSE06": ["Our DFT code then relaxed the perfect cell and 14 of the defect's structures in HSE06, on the same lattice. The perfect cell's atoms moved by up to 0.01 Å, which gained 0.01 eV, and the defect's structures were given the same moves beforehand. The valence-band top and the gap of 5.35 eV are HSE06's by our DFT code for the crystal's own cell, whose atoms were relaxed likewise, but on a k-mesh and with its symmetry kept. That hardly changed the gap.", "At each structure's end our DFT code searched for a lower electronic state, with the net spin free. The atoms were held in that search, so it can miss a state that is lower only once they have moved. For the states that count it found none more than 0.03 eV lower.", "At a charge of −3 the defect was also relaxed from the structure and spin that it has in DD-RSH-CAM, which gave the state that counts, whose gain on relaxing is from there.", "With r²SCAN, VASP also relaxed the states that are stable or nearly so in a larger supercell, of 128 atoms whose images lie 11.9 Å apart, and corrected them likewise. That changed their energies by −0.11 eV at +3, −0.07 eV at +2, −0.10 eV at +1, −0.08 eV at 0, +0.12 eV at −1, +0.30 eV at −2 and +0.46 eV at −3. HSE06 wasn't run in that cell, and its energies at those charges are given the same changes. A still larger cell might move a level by up to as much again, either way. Any other charge takes the change of the nearest one that was repeated.", "As the Fermi level rises through the gap, the defect's charge goes from +3 to +2, then +1, then 0, then −1, then −2. (+3/+2) lies 1.72 eV above the valence-band top and 3.63 eV below the conduction-band bottom. (+2/+1) lies 2.48 eV above the valence-band top and 2.87 eV below the conduction-band bottom. (+1/0) lies 3.70 eV above the valence-band top and 1.64 eV below the conduction-band bottom. (0/−1) lies 4.51 eV above the valence-band top and 0.84 eV below the conduction-band bottom. (−1/−2) lies 4.86 eV above the valence-band top and 0.49 eV below the conduction-band bottom.", "Counting from the valence-band top, the study from r²SCAN's energies, in the same gap, has (+3/+2) at 1.78 eV; (+2/+1) at 2.58 eV; (+1/0) at 3.72 eV; (0/−1) at 4.50 eV; (−1/−2) at 4.86 eV.", "At a charge of +3, it has 4 N at 1.85 to 1.90 Å, where Al had 4 N at 1.88 to 1.95 Å. At a charge of +2, with one unpaired electron and 70% of the atoms' spin on one W, it has 4 N at 1.91 to 2.01 Å, where Al had 4 N at 1.88 to 1.95 Å. At a charge of +1, with two unpaired electrons and 71% of the atoms' spin on one W, it has 4 N at 1.94 to 2.18 Å, where Al had 4 N at 1.88 to 1.95 Å, and lies 0.3 Å off the site. At a charge of 0, with three unpaired electrons and 61% of the atoms' spin on one W, it has 4 N at 2.00 to 2.16 Å, where Al had 4 N at 1.88 to 1.95 Å, and lies 0.3 Å off the site. At a charge of −1, with two unpaired electrons and 65% of the atoms' spin on one W, it has 4 N at 1.93 to 2.18 Å, where Al had 4 N at 1.88 to 1.95 Å, and lies 0.3 Å off the site.", "The defect's own relaxation in HSE06 gained 0.03 eV at +3, 0.02 eV at +2, 0.02 eV at +1, 0.01 eV at 0, 0.02 eV at −1, 0.01 eV at −2, 0.01 eV at −3, 0.02 eV at −4 and 0.02 eV at −5.", "At a charge of +2 the defect can capture an electron from the conduction-band bottom, which frees 2.87 eV. The atoms then move, by 2.1 amu^½ Å in mass-weighted distance, and give 0.75 eV to phonons, so the emission peaks at 2.12 eV. Of that relaxation, 0.24 eV is the correction for the cell's size, mostly for the ions' polarisation beyond it. The motion and its forces are only those within the cell. By the forces that set off that motion, the phonons' mean energy is 88 meV, and so the Huang–Rhys factor is 8.5. That makes the band 0.60 eV wide at half its height in the cold, and 0.62 eV at 300 K. The two states' parabolas cross 1.5 eV up, which is the classical barrier to capture without light. Any error in HSE06's gap passes into these energies. Stiff modes rule the phonons' mean energy, so the Huang–Rhys factor is a lower bound. This isn't the light of a transition within W's own d or f shells, which wasn't calculated. This hybrid's light, as it's calculated here, wasn't checked against measurement.", "Where W has a partly filled d or f shell, its levels are less sure, since its starting structures and spins come from semilocal functionals, and a hybrid too can misplace such a shell.", "HSE06 often makes so wide a gap too narrow, by a few tenths of an eV or, in the widest, by over 2 eV, so levels may lie further from one edge or both than is given, and one just inside the true gap may be missed."], "on DD-RSH-CAM": ["Our DFT code then relaxed the perfect cell and 15 of the defect's structures in DD-RSH-CAM, on the same lattice. The perfect cell's atoms moved by up to 0.01 Å, which gained 0.01 eV, and the defect's structures were given the same moves beforehand. The valence-band top and the gap of 6.00 eV are DD-RSH-CAM's by our DFT code for the crystal's own cell, whose atoms were relaxed likewise, but on a k-mesh and with its symmetry kept. That hardly changed the gap. DD-RSH-CAM's share of exact exchange falls from 100% at short range to 22% at long range, which is the inverse of the crystal's electronic permittivity, and is half way between at 0.3 Å.", "At each structure's end our DFT code searched for a lower electronic state, with the net spin free. The atoms were held in that search, so it can miss a state that is lower only once they have moved. At a charge of −3 the state that counts is that search's, with four unpaired electrons, and lies 0.26 eV below the state with two unpaired electrons from which the search began, which is part of its gain on relaxing.", "At a charge of −3 the defect was also relaxed from the structure and spin that it has in HSE06, which gave no clearly lower state that it holds tightly.", "With r²SCAN, VASP also relaxed the states that are stable or nearly so in a larger supercell, of 128 atoms whose images lie 11.9 Å apart, and corrected them likewise. That changed their energies by −0.11 eV at +3, −0.07 eV at +2, −0.10 eV at +1, −0.08 eV at 0, +0.12 eV at −1, +0.30 eV at −2 and +0.46 eV at −3. DD-RSH-CAM wasn't run in that cell, and its energies at those charges are given the same changes. A still larger cell might move a level by up to as much again, either way. Any other charge takes the change of the nearest one that was repeated.", "As the Fermi level rises through the gap, the defect's charge goes from +3 to +2, then +1, then 0, then −1, then −2. (+3/+2) lies 2.13 eV above the valence-band top and 3.87 eV below the conduction-band bottom. (+2/+1) lies 2.87 eV above the valence-band top and 3.14 eV below the conduction-band bottom. (+1/0) lies 4.22 eV above the valence-band top and 1.79 eV below the conduction-band bottom. (0/−1) lies 5.07 eV above the valence-band top and 0.93 eV below the conduction-band bottom. (−1/−2) lies 5.45 eV above the valence-band top and 0.55 eV below the conduction-band bottom.", "Counting from the valence-band top, the study from r²SCAN's energies, in HSE06's gap of 5.3 eV, has (+3/+2) at 1.78 eV; (+2/+1) at 2.58 eV; (+1/0) at 3.72 eV; (0/−1) at 4.50 eV; (−1/−2) at 4.86 eV.", "At a charge of +3, it has 4 N at 1.84 to 1.90 Å, where Al had 4 N at 1.87 to 1.96 Å. At a charge of +2, with one unpaired electron and 72% of the atoms' spin on one W, it has 4 N at 1.90 to 2.01 Å, where Al had 4 N at 1.87 to 1.96 Å. At a charge of +1, with two unpaired electrons and 73% of the atoms' spin on one W, it has 4 N at 1.94 to 2.19 Å, where Al had 4 N at 1.87 to 1.96 Å, and lies 0.3 Å off the site. At a charge of 0, with three unpaired electrons and 64% of the atoms' spin on one W, it has 4 N at 2.00 to 2.17 Å, where Al had 4 N at 1.87 to 1.96 Å, and lies 0.3 Å off the site. At a charge of −1, with two unpaired electrons and 61% of the atoms' spin on one W, it has 4 N at 1.98 to 2.18 Å, where Al had 4 N at 1.87 to 1.96 Å, and lies 0.3 Å off the site.", "The defect's own relaxation in DD-RSH-CAM gained 0.05 eV at +3, 0.03 eV at +2, 0.02 eV at +1, 0.02 eV at 0, 0.06 eV at −1, 0.02 eV at −2, 0.28 eV at −3, 0.04 eV at −4 and 0.03 eV at −5.", "At a charge of +2 the defect can capture an electron from the conduction-band bottom, which frees 3.14 eV. The atoms then move, by 2.1 amu^½ Å in mass-weighted distance, and give 0.79 eV to phonons, so the emission peaks at 2.35 eV. Of that relaxation, 0.25 eV is the correction for the cell's size, mostly for the ions' polarisation beyond it. The motion and its forces are only those within the cell. By the forces that set off that motion, the phonons' mean energy is 91 meV, and so the Huang–Rhys factor is 8.6. That makes the band 0.63 eV wide at half its height in the cold, and 0.65 eV at 300 K. The two states' parabolas cross 1.8 eV up, which is the classical barrier to capture without light. Any error in DD-RSH-CAM's gap passes into these energies. Stiff modes rule the phonons' mean energy, so the Huang–Rhys factor is a lower bound. This isn't the light of a transition within W's own d or f shells, which wasn't calculated. This hybrid's light, as it's calculated here, wasn't checked against measurement.", "Where W has a partly filled d or f shell, its levels are less sure, since its starting structures and spins come from semilocal functionals, and a hybrid too can misplace such a shell."]}, "run_times": ["HSE06 single point, with a search for lower states, in our DFT code, 2 runs (64 atoms): 113 to 264 s each on 8 vCPUs (AMD EPYC, Intel Xeon).", "HSE06 relaxation, with a search for lower states, in our DFT code, 15 runs (64 atoms): 65 to 1,335 s each on 8 vCPUs (AMD EPYC, Intel Xeon).", "HSE06 band edges of the host in our DFT code (16 atoms): 15 s on 16 vCPUs (AMD EPYC).", "HSE06 relaxation of the host's own cell in our DFT code (16 atoms): 73 s on 8 vCPUs (Intel Xeon).", "HSE06 band edges of the host in our DFT code (16 atoms): 43 s on 8 vCPUs (AMD EPYC).", "DD-RSH-CAM single point, with a search for lower states, in our DFT code, 2 runs (64 atoms): 198 to 427 s each on 8 vCPUs (AMD EPYC, Intel Xeon).", "DD-RSH-CAM relaxation, with a search for lower states, in our DFT code, 16 runs (64 atoms): 95 to 3,001 s each on 8 vCPUs (AMD EPYC, Intel Xeon).", "DD-RSH-CAM band edges of the host in our DFT code (16 atoms): 23 s on 16 vCPUs (AMD EPYC).", "DD-RSH-CAM relaxation of the host's own cell in our DFT code (16 atoms): 127 s on 8 vCPUs (Intel Xeon).", "DD-RSH-CAM band edges of the host in our DFT code (16 atoms): 192 s on 8 vCPUs (Intel Xeon).", "HSE06 single point of a reference in our DFT code, 2 runs (1 atoms): 12 to 24 s each on 8 vCPUs (AMD EPYC).", "r²SCAN single point, with a search for lower states, in our DFT code, 7 runs (64 atoms): 20 to 138 s each on 8 vCPUs (AMD EPYC, Intel Xeon).", "r²SCAN single point of a reference in our DFT code, 2 runs (1 atoms): 3 to 6 s each on 8 vCPUs (AMD EPYC).", "G₀W₀ of the host in our DFT code (16 atoms): 19 s on 16 vCPUs (AMD EPYC).", "G₀W₀ of a doped supercell in our DFT code (64 atoms): 35 s on 16 vCPUs (AMD EPYC)."]}